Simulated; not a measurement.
{"formula": "Zn2SnSiP4", "space_group": "I-4", "property": "point defect", "of": {"defect": "Si vacancy"}, "method": {"name": "r²SCAN supercell at one k-point, searched from several starting structures in PBEsol, corrected for its size, and set against HSE06's band edges", "program": "VASP 6.6.1, with our DFT code for the band edges and the permittivity, and pydefect 0.10.1 for the correction", "known_error": "This sort of defect wasn't checked systematically, but donors' levels deeper than 0.1 eV were 0.4 eV from measured ones on average, and anion vacancies' 0.6 eV; formation energies were 0.5 eV off for Schottky and Frenkel pairs, nearly all in halides, and a like calculation of neutral oxygen vacancies was 0.8 eV off."}, "notes": ["The remaining notes are on the crystal's structure and ground state.", "The gap in r²SCAN is typically 20 to 30% too narrow, by our tests."], "caution": "Some of these results are doubtful; see the notes after them.", "values": {"host_band_gap_eV": 1.95, "stable_charges": [2, 1, 0, -2], "further_charges_may_be_stable": true, "transition_levels": [{"charges": "+2/+1", "above_valence_band_eV": 0.1, "below_conduction_band_eV": 1.84}, {"charges": "+1/0", "above_valence_band_eV": 0.43, "below_conduction_band_eV": 1.52}, {"charges": "0/-2", "above_valence_band_eV": 1.94, "below_conduction_band_eV": 0.01}], "formation_energy_with_fermi_level_at_valence_band_top_eV": {"+2": 1.06, "+1": 1.16, "0": 1.59, "-1": 3.54, "-2": 5.47, "-3": 7.52, "-4": 9.44}, "formation_energy_with_fermi_level_in_mid_gap_eV": 1.59, "growth_for_these_energies": {"favours_the_defect": "most", "chemical_potentials_from_elements_at_0_K_eV": {"Si": -0.62}, "in_equilibrium_with": ["the phases into which the crystal would decompose, in its place", "solid ZnSiP₂ from the Materials Project", "solid ZnP₂ from the Materials Project"]}, "opposite_growth": {"chemical_potentials_from_elements_at_0_K_eV": {"Si": -0.52}, "in_equilibrium_with": ["the phases into which the crystal would decompose, in its place", "elemental Sn", "solid ZnSiP₂ from the Materials Project", "solid ZnSnP₂ from the Materials Project"], "adds_to_formation_energy_eV": 0.1}, "unpaired_electrons": {"+2": 0, "+1": 1, "0": 0, "-2": 0}, "capture_of_a_carrier": {"charge_before": 1, "captures": "electron", "zero_phonon_line_eV": 1.52, "relaxation_energy_eV": 0.23, "mean_phonon_energy_meV": 27, "huang_rhys_factor": 8.3, "classical_barrier_to_nonradiative_capture_eV": 1.84, "emission_peak_if_radiative_eV": 1.29, "emission_width_at_300_K_eV": 0.27}}, "structure": {"cell": {"a": 5.512, "c": 10.9}, "sites": [["Zn", "2a", 0, 0, 0], ["Zn", "2c", 0, 0.5, 0.25], ["Sn", "2b", 0, 0, 0.5], ["Si", "2d", 0, 0.5, 0.75], ["P", "8g", 0.2284, 0.2482, 0.8667]], "relaxed_in": "r²SCAN", "starting_structure": "a calculated one from the Open Quantum Materials Database"}, "ground_state": {"method": "r²SCAN", "program": "our DFT code", "energy_above_hull_meV_per_atom": 9, "magnetic_order": "none"}, "notes_on_the_results": {"notes": ["Charges from +2 to −4 were calculated, in a supercell of 48 atoms whose images lie 10.3 Å apart. There, at one mean-value k-point, away from Γ, VASP relaxed 42 defect structures with PBEsol, and then, with r²SCAN, the best at each charge that the defect held. A relaxation stops, often at its first step in the second functional, once it is predicted to gain under 4 meV more in the first or 8 meV in the second, and that gain is counted. One that runs out of steps may have up to 50 meV left. The size correction (after Kumagai and Oba) uses a static permittivity of 12.1.", "Aligned by the mean electrostatic potential, HSE06's valence-band top lies 0.30 eV below r²SCAN's, and its conduction-band bottom 0.17 eV above r²SCAN's, whose gap is 1.48 eV with the supercell's settings. These values leave out spin–orbit coupling, which narrows the ground state's gap by 0.02 eV. Unless it is said below, a deep level stays put while those edges move, so its depth changes by that edge's shift.", "The level (0/−2) takes more than one electron at once, but there the charge −1 lies 0.00 eV higher, so near that a negative U isn't shown.", "At a charge of −2, one P atom nearby moves 2.3 Å, into the empty site, and then has 3 P at 2.22 to 2.25 Å. At a charge of 0, one P atom nearby moves 2.2 Å, into the empty site, and then has 3 P at 2.21 to 2.25 Å. At a charge of +1, with one unpaired electron and 53% of the atoms' spin on one Sn and two P, one P atom nearby moves 2.2 Å, into the empty site, and then has 3 P at 2.21 to 2.24 Å. At a charge of +2, one P atom nearby moves 2.2 Å, into the empty site, and then has 3 P at 2.21 to 2.25 Å.", "At a charge of −4 it or the atoms near it can rearrange, but the best such structure that was found misses being stable by 0.06 eV where it comes nearest: its 4 nearest P (at first 2.26 Å away) move about 0.1 Å inwards.", "These energies put the crystal 9 meV per atom above its competing phases of other formulas, which is within the functional's error, so it is taken as level with them, which narrows the chemical potentials' range or fixes them.", "At a charge of +1 the defect can capture an electron from the conduction-band bottom, which frees 1.52 eV. The atoms then move, by 2.7 amu^½ Å in mass-weighted distance, and give 0.23 eV to phonons, so the emission peaks at 1.29 eV. Of that relaxation, 0.03 eV is the correction for the cell's size, mostly for the ions' polarisation beyond it. The motion and its forces are only those within the cell. By the forces that set off that motion, the phonons' mean energy is 27 meV, and so the Huang–Rhys factor is 8.3. That makes the band 0.18 eV wide at half its height in the cold, and 0.27 eV at 300 K. The two states' parabolas cross 1.8 eV up, which is the classical barrier to capture without light. Any error in HSE06's gap passes into these energies. Stiff modes rule the phonons' mean energy, so the Huang–Rhys factor is a lower bound. In our tests in GaN, this method's emission peaks were 0.15 to 0.9 eV too low.", "At a charge of −2 or above, the vacancy's holes can bond the anions around it in many ways. So further starting structures brought those anions together, or moved one towards the empty site. The most promising new structures, if any, were also relaxed in r²SCAN, and count where it finds them clearly lower. A still lower one isn't ruled out. That near the valence-band top, and at so high a charge, (+2/+1) may not lie in the gap at all, given the error of the correction for the cell's size. That near the conduction-band bottom, and at so high a charge, (0/−2) may not lie in the gap at all, given the error of the correction for the cell's size.", "At a charge of −3, where it isn't stable, the last carriers may be the band's own, which only so small a cell holds near the defect. The size correction reaches 3.4 eV, so the energy at a charge of −3 and −4 is less sure. The level (+2/+1) lies inside r²SCAN's own valence band, and would leave the gap if it moved with that edge to HSE06's. The level (0/−2) lies inside r²SCAN's own conduction band, and would leave the gap if it moved with that edge to HSE06's. At a charge of −2, 0, +1 and +2 it has in effect become P on Si's site beside a vacancy of P. No barrier to that change was calculated, so a plain vacancy may persist, with other levels. Only the nearest neighbours are listed, so longer bonds may be left out."]}, "run_times": {"this_property": ["Our DFT code, r²SCAN single point (8 atoms, 4×4×4 k-mesh): 6 s on 4 vCPUs (Intel Xeon 6975P-C).", "Our DFT code, HSE06 single point with band energies (8 atoms, 5×5×5 k-mesh, bands at 6 k-points): 51 s on 16 vCPUs (AMD EPYC).", "Our DFT code, r²SCAN single point with band energies (8 atoms, 128 k-points, bands at 4 k-points): 5 s on 4 vCPUs (Intel Xeon 6975P-C).", "Our DFT code, r²SCAN DFPT Γ-point phonons, permittivity and Born charges with their ground state (8 atoms, 5×5×5 k-mesh, further k-points of its own for the field's response): 18 s on 16 vCPUs (AMD EPYC).", "pydefect, finite-size charge corrections, 39 runs: 2 to 3 s each on 4 vCPUs (AMD EPYC), summing to 82 s.", "Its runs, timed or not, include those on the perfect crystal, and any on an element, but not those behind its hull of competing phases."]}}